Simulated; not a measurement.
{"formula": "Cu2ZnGeTe4", "space_group": "I-4", "property": "Seebeck coefficient against doping and temperature", "of": {"carriers": "holes"}, "method": {"name": "Boltzmann equation at a constant relaxation time, on r²SCAN's bands with spin–orbit coupling and without rVV10", "program": "The DFT code and BoltzTraP2 26.3.1", "known_error": "In our tests on six undoped semimetals at 300 K, it had the wrong sign in four, and missed the measured coefficients by 9 to 177 μV/K. Our only test on a doped crystal whose bands overlap by over 0.1 eV in r²SCAN was Cu₃SbSe₄, which is really a semiconductor, and there it missed measured coefficients by up to 340 μV/K."}, "notes": ["BoltzTraP2 interpolated the bands from 319 k-points that symmetry leaves distinct, and misses further points near the edges by about 1 meV.", "Each mass is that of one parabolic band with as many holes and the same conductivity or Seebeck coefficient. Those are of the holes alone, and count the undoped crystal's own among them.", "The values without an axis are for grains of all orientations side by side.", "While one sign of carrier conducts, the coefficient depends on how the relaxation time changes with energy, and not on its length. The second set of values has scattering in proportion to the density of states, which in doped crystals missed measurements by more, nearly always falling short, and sometimes had the wrong sign. Among undoped semimetals it had the measured sign in CoSi, NbP, NbAs and TaAs, but on r²SCAN's bands not in Fe₂VAl.", "Doping only moves the Fermi level in the static crystal's bands, which is crude at 10²¹ per cm³. Phonon drag and polarons are left out, and whether the crystal can be so doped or so heated isn't calculated.", "The remaining notes are on the crystal's structure and ground state.", "r²SCAN+rVV10 puts Cu's and Ag's filled d levels too high, so such a compound's gap is typically 0.6 to 1.1 eV too narrow, and can close."], "caution": "Some of these results are doubtful; see the notes after them.", "structure": {"cell": {"a": 5.992, "c": 11.922}, "sites": [["Cu", "2a", 0, 0, 0], ["Cu", "2c", 0, 0.5, 0.25], ["Zn", "2b", 0, 0, 0.5], ["Ge", "2d", 0, 0.5, 0.75], ["Te", "8g", 0.239, 0.2491, 0.1236]], "relaxed_in": "r²SCAN+rVV10", "starting_structure": "a calculated one from the Materials Project"}, "values": {"net_doping_per_cm3": [1e+18, 1e+19, 1e+20, 1e+21], "seebeck_coefficient_microvolt_per_K": {"300 K": [-13, 3, 71, 33], "600 K": [-13, -1, 87, 65], "900 K": [-4, 4, 74, 93]}, "seebeck_coefficient_with_scattering_by_density_of_states_microvolt_per_K": {"300 K": [-39, -28, 31, 7], "600 K": [-34, -31, 14, 14], "900 K": [-22, -21, -1, 20]}, "seebeck_coefficient_by_axis_microvolt_per_K": {"a": {"300 K": [-17, -1, 70, 34], "600 K": [-22, -10, 83, 66], "900 K": [-20, -11, 64, 94]}, "c": {"300 K": [-4, 11, 72, 31], "600 K": [7, 19, 94, 63], "900 K": [32, 38, 95, 92]}}, "conductivity_over_relaxation_time_1e18_per_ohm_m_s": {"300 K": [3.7, 3.6, 6.4, 46], "600 K": [6.0, 5.9, 7.6, 45], "900 K": [9.1, 9.1, 10, 44]}, "conductivity_over_relaxation_time_by_axis_1e18_per_ohm_m_s": {"a": {"300 K": [3.7, 3.7, 6.4, 46], "600 K": [6.2, 6.1, 7.6, 45], "900 K": [9.6, 9.5, 10, 44]}, "c": {"300 K": [3.5, 3.5, 6.5, 45], "600 K": [5.6, 5.6, 7.6, 44], "900 K": [8.1, 8.2, 9.6, 43]}}, "undoped_seebeck_coefficient_microvolt_per_K": {"300 K": -14, "600 K": -15, "900 K": -5}, "undoped_seebeck_coefficient_with_scattering_by_density_of_states_microvolt_per_K": {"300 K": -40, "600 K": -35, "900 K": -23}, "undoped_seebeck_coefficient_by_axis_microvolt_per_K": {"a": {"300 K": -18, "600 K": -24, "900 K": -21}, "c": {"300 K": -6, "600 K": 6, "900 K": 31}}, "undoped_conductivity_over_relaxation_time_1e18_per_ohm_m_s": {"300 K": 3.7, "600 K": 6.0, "900 K": 9.1}, "undoped_conductivity_over_relaxation_time_by_axis_1e18_per_ohm_m_s": {"a": {"300 K": 3.7, "600 K": 6.2, "900 K": 9.6}, "c": {"300 K": 3.5, "600 K": 5.6, "900 K": 8.1}}, "undoped_carriers_of_each_sign_per_cm3": {"300 K": 2.1e+19, "600 K": 4e+19, "900 K": 7.3e+19}, "fermi_level_below_the_valence_band_top_eV": {"300 K": [0.05, 0.05, 0.14, 0.43], "600 K": [0.04, 0.05, 0.12, 0.42], "900 K": [0.04, 0.04, 0.1, 0.4]}, "conductivity_mass_in_electron_masses": {"300 K": [0.42, 0.42, 0.46, 0.61], "600 K": [0.46, 0.47, 0.49, 0.63], "900 K": [0.51, 0.51, 0.52, 0.65]}, "seebeck_mass_in_electron_masses": {"300 K": [0.57, 0.57, 0.63, 1.1], "600 K": [0.65, 0.65, 0.7, 1.1], "900 K": [0.75, 0.76, 0.79, 1.1]}, "highest_power_factor_over_relaxation_time_1e10_W_per_m_K2_s": {"300 K": 4.9, "600 K": 19, "900 K": 38}, "doping_at_that_power_factor_per_cm3": {"300 K": 1e+21, "600 K": 1e+21, "900 K": 1e+21}, "seebeck_coefficient_at_that_power_factor_microvolt_per_K": {"300 K": 33, "600 K": 65, "900 K": 93}, "with_a_coefficient_of_at_least_100_microvolt_per_K": {"highest_power_factor_over_relaxation_time_1e10_W_per_m_K2_s": {"600 K": 13, "900 K": 36}, "doping_at_that_power_factor_per_cm3": {"600 K": 2e+20, "900 K": 8e+20}, "seebeck_coefficient_at_that_power_factor_microvolt_per_K": {"600 K": 100, "900 K": 100}}, "overlap_of_these_bands_eV": 0.1}, "ground_state": {"method": "r²SCAN+rVV10", "program": "dft", "energy_above_hull_meV_per_atom": 11, "magnetic_order": "none"}, "notes_on_the_results": {"notes": ["The undoped crystal's own electrons and holes change the coefficient by 10 μV/K or more up to 10²⁰ per cm³ at 300 K, up to 10²⁰ at 600 K and up to 10²⁰ at 900 K, and the second set's often at heavier doping and lower temperature too. Those values, of which some even have their sign reversed, hang on the overlap, and on giving electrons and holes the same relaxation time. r²SCAN can close a real gap. HSE06 gives these bands a gap of 0.37 eV.", "The bands have an overlap of 0.10 eV, against a gap of 0.05 eV without spin–orbit coupling. A narrow gap or an overlap can change much with the method, and these results with it.", "Within 0.3 eV of their top, the valence bands have maxima at Γ (one valley) and at Γ (one valley, 0.02 eV lower).", "If the real crystal has a gap, even HSE06 may leave it too narrow or closed, since the structure was relaxed without one, which can move the bonds that set it.", "The undoped values hang on the overlap, and the coefficient above all on the assumption that electrons and holes have the same relaxation time.", "The highest power factor is sought among the dopings of 10¹⁷ to 10²¹ per cm³ that give the coefficient the carriers' own sign, and leave the Fermi level within 0.5 eV of the overlap. At 300, 600 and 900 K it is still rising at one of those limits. At 300, 600 and 900 K its coefficient is under 100 μV/K in size, so the carriers' own conduction of heat would leave a poor thermoelectric."]}, "run_times": {"this_property": ["r²SCAN single point, 2 runs (8 atoms): 5 s (4×4×4 k-mesh) and 19 s (432 k-points) on 4 vCPUs (AMD EPYC).", "r²SCAN single point with band energies (8 atoms, 200 k-points, bands at 162 k-points): 16 s on 16 vCPUs (AMD EPYC).", "r²SCAN single point with band energies, 2 runs (8 atoms, 200 k-points): 12 s (bands at 3 k-points) and 38 s (bands at 22 k-points) on 4 vCPUs (AMD EPYC).", "r²SCAN+SOC single point with band energies, 4 runs (8 atoms, 245 k-points): from 52 s (bands at 34 k-points) to 2.6 min (bands at 150 k-points) on 16 vCPUs (AMD EPYC), summing to 6.6 min.", "BoltzTraP2, band interpolation and Boltzmann transport (8 atoms, 10 bands, 319 irreducible k-points): 13 s on 4 vCPUs (AMD EPYC).", "BoltzTraP2, band interpolation and search for valleys (8 atoms, 10 bands, 319 irreducible k-points): 12 s on 4 vCPUs (AMD EPYC).", "Together these used 1.9 vCPU-hours."]}}